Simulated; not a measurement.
{"formula": "CsVO2(NO3)2", "space_group": "P2_12_12_1", "property": "electric field gradients and quadrupole couplings", "method": {"name": "r²SCAN", "program": "dft", "known_error": "In our tests on 74 crystals, 83 quadrupole couplings of various elements lay typically 10% from the measured ones, and within 25% four times in five, though small ones can be far off."}, "notes": ["The gradients are for atoms at rest. Vzz is the tensor's principal value of largest size. A coupling is the size of eQVzz/h, for the isotope's tabulated quadrupole moment Q (Stone, IAEA, INDC(NDS)-0833, 2021). A site's number counts its element's sites in the structure's order.", "The remaining notes are on the crystal's structure and ground state.", "The gap in r²SCAN is typically 20 to 30% too narrow, by our tests."], "caution": "Some of these results are doubtful; see the notes after them.", "values": {"sites": {"Cs": {"Vzz_1e21_V_per_m2": -4.47, "asymmetry": 0.61, "isotope": "133Cs", "quadrupole_coupling_size_MHz": 0.37, "highest_NQR_line_MHz": 0.076}, "V": {"Vzz_1e21_V_per_m2": 7.74, "asymmetry": 0.73, "Vzz_axis": "at 89° to its shortest bond (to O)", "isotope": "51V", "quadrupole_coupling_size_MHz": 9.73, "highest_NQR_line_MHz": 1.97}, "N1": {"Vzz_1e21_V_per_m2": 1.26, "asymmetry": 0.14, "isotope": "14N", "quadrupole_coupling_size_MHz": 0.622, "highest_NQR_line_MHz": 0.488}, "N2": {"Vzz_1e21_V_per_m2": 1.3, "asymmetry": 0.09, "isotope": "14N", "quadrupole_coupling_size_MHz": 0.642, "highest_NQR_line_MHz": 0.496}, "O1": {"Vzz_1e21_V_per_m2": -20.5, "asymmetry": 0.98, "isotope": "17O", "quadrupole_coupling_size_MHz": 12.7, "highest_NQR_line_MHz": 3.37}, "O2": {"Vzz_1e21_V_per_m2": -20.6, "asymmetry": 0.98, "isotope": "17O", "quadrupole_coupling_size_MHz": 12.7, "highest_NQR_line_MHz": 3.38}, "O3": {"Vzz_1e21_V_per_m2": -5.3, "asymmetry": 0.42, "isotope": "17O", "quadrupole_coupling_size_MHz": 3.28, "highest_NQR_line_MHz": 0.954}, "O4": {"Vzz_1e21_V_per_m2": -20.8, "asymmetry": 0.96, "isotope": "17O", "quadrupole_coupling_size_MHz": 12.9, "highest_NQR_line_MHz": 3.42}, "O5": {"Vzz_1e21_V_per_m2": -20.7, "asymmetry": 0.95, "isotope": "17O", "quadrupole_coupling_size_MHz": 12.8, "highest_NQR_line_MHz": 3.42}, "O6": {"Vzz_1e21_V_per_m2": 21.7, "asymmetry": 0.21, "isotope": "17O", "quadrupole_coupling_size_MHz": 13.4, "highest_NQR_line_MHz": 4.0}, "O7": {"Vzz_1e21_V_per_m2": 21.6, "asymmetry": 0.19, "isotope": "17O", "quadrupole_coupling_size_MHz": 13.4, "highest_NQR_line_MHz": 3.98}, "O8": {"Vzz_1e21_V_per_m2": 4.73, "asymmetry": 0.3, "isotope": "17O", "quadrupole_coupling_size_MHz": 2.93, "highest_NQR_line_MHz": 0.864}}}, "structure": {"cell": {"a": 6.487, "b": 7.883, "c": 15.375}, "sites": [["Cs", "4a", 0.2475, 0.1425, 0.156], ["V", "4a", 0.1685, 0.6858, 0.9755], ["N", "4a", 0.1306, 0.0091, 0.8891], ["N", "4a", 0.1319, 0.6176, 0.1567], ["O", "4a", 0.1023, 0.7711, 0.1547], ["O", "4a", 0.1072, 0.0551, 0.9647], ["O", "4a", 0.1019, 0.2112, 0.5146], ["O", "4a", 0.1218, 0.1024, 0.8255], ["O", "4a", 0.1269, 0.5296, 0.2222], ["O", "4a", 0.1671, 0.8477, 0.8737], ["O", "4a", 0.1706, 0.539, 0.0828], ["O", "4a", 0.2142, 0.5289, 0.9153]], "relaxed_in": "r²SCAN", "starting_structure": "a calculated one from the Materials Project"}, "ground_state": {"method": "r²SCAN", "program": "dft", "energy_above_hull_meV_per_atom": 0, "magnetic_order": "none"}, "notes_on_the_results": {"notes": ["By Löwdin's projections, V's d orbitals hold 3.21 electrons, and dxy + dx²−y² − (dxz + dyz)/2 − dz² is +0.23, with z along the axis of Vzz. These counts move charge from anions to cations, so they compare only between sites with like neighbours, and to about 0.03 electron. A positive imbalance makes Vzz more positive, but uneven p orbitals, which aren't counted, often outweigh it.", "Where the asymmetry is near 1, Vzz's sign and axis say little."]}, "run_times": {"this_property": ["r²SCAN single point with electric field gradients (48 atoms, 48 k-points): 34 s on 16 vCPUs (Intel Xeon).", "r²SCAN single point (48 atoms, 48 k-points): 51 s on 16 vCPUs (Intel Xeon).", "Together these used 23 vCPU-minutes."]}}